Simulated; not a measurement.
{"formula": "Mg2HgCdS4", "space_group": "I-42m", "property": "Raman spectrum", "method": {"name": "harmonic modes at Γ, from force constants, Born charges and Raman tensors by perturbation theory in r²SCAN, with Placzek's formula for a powder's areas at 532 nm and 300 K, off resonance", "program": "The DFT code, with our own scripts for the modes, their symmetries and their areas", "known_error": "In our tests on 40 insulators, half of 110 measured Raman lines were met within 1.4%, and nine in ten within 7%; the line of largest area was the one that is measured strongest in 8 of 10 crystals (whose spectra we took from memory), and no efficiency was set against a measured one."}, "notes": ["Strongest means of largest area. Widths aren't calculated, and a narrow line may stand taller.", "Only a few kinds of bond are examined in naming a mode's motion, so it may also stretch others.", "Stability away from Γ wasn't calculated.", "The values leave out spin–orbit coupling.", "The remaining notes are on the crystal's structure and ground state.", "The gap in r²SCAN is typically 20 to 30% too narrow, by our tests."], "caution": "Some of these results are doubtful; see the notes after them.", "structure": {"cell": {"a": 5.799, "c": 11.475}, "sites": [["Mg", "4d", 0, 0.5, 0.25], ["Hg", "2a", 0, 0, 0], ["Cd", "2b", 0, 0, 0.5], ["S", "8i", 0.2479, 0.2479, 0.3673]], "relaxed_in": "r²SCAN", "starting_structure": "a calculated one from the Alexandria database"}, "values": {"lines_allowed_by_symmetry": 14, "strongest_line_cm-1": 59, "strongest_line_percent_of_area": 60, "strongest_line_efficiency_1e-9_per_cm_per_sr": 730, "total_efficiency_1e-9_per_cm_per_sr": 1200, "lines": [{"frequency_cm-1": 46, "symmetry": "B2", "area_percent_of_strongest": null, "kinetic_energy_and_motion": "Hg 46%, Cd 44%"}, {"frequency_cm-1": 59, "symmetry": "E", "area_percent_of_strongest": 100, "kinetic_energy_and_motion": "Hg 48%, S 27%, Mg 21%"}, {"frequency_cm-1": 88, "symmetry": "E", "area_percent_of_strongest": 27, "kinetic_energy_and_motion": "Cd 58%, S 22%, Mg 15%"}, {"frequency_cm-1": 143, "symmetry": "B1", "area_percent_of_strongest": "<1", "kinetic_energy_and_motion": "Mg 59%, S 41%"}, {"frequency_cm-1": 181, "symmetry": "B2", "area_percent_of_strongest": 2, "kinetic_energy_and_motion": "S 48%, Cd 27%"}, {"frequency_cm-1": 218, "symmetry": "E", "area_percent_of_strongest": 2, "kinetic_energy_and_motion": "S 65%, Mg 27%"}, {"frequency_cm-1": 240, "symmetry": "E", "area_percent_of_strongest": 1, "kinetic_energy_and_motion": "S 77%; stretches Cd–S"}, {"frequency_cm-1": 268, "symmetry": "A1", "area_percent_of_strongest": 16, "kinetic_energy_and_motion": "S 100%"}, {"frequency_cm-1": 284, "symmetry": "A1", "area_percent_of_strongest": 15, "kinetic_energy_and_motion": "S 100%"}, {"frequency_cm-1": 287, "symmetry": "B2", "area_percent_of_strongest": 2, "kinetic_energy_and_motion": "S 89%; stretches Cd–S"}, {"frequency_cm-1": 319, "symmetry": "B2", "area_percent_of_strongest": 1, "kinetic_energy_and_motion": "Mg 73%, S 27%; stretches Mg–S"}, {"frequency_cm-1": 323, "symmetry": "E", "area_percent_of_strongest": "<1", "kinetic_energy_and_motion": "Mg 64%, S 36%; stretches Mg–S"}, {"frequency_cm-1": 332, "symmetry": "B1", "area_percent_of_strongest": "<1", "kinetic_energy_and_motion": "S 59%, Mg 41%; stretches Mg–S"}, {"frequency_cm-1": 343, "symmetry": "E", "area_percent_of_strongest": "<1", "kinetic_energy_and_motion": "Mg 53%, S 47%; stretches Mg–S"}], "optical_modes_by_where_symmetry_allows_them": {"Raman": "2A1 + 2B1", "Raman and infrared": "4B2 + 6E", "neither Raman nor infrared": "A2"}, "mean_electronic_permittivity": 5.02}, "ground_state": {"method": "r²SCAN", "program": "dft", "energy_above_hull_meV_per_atom": 27, "magnetic_order": "none"}, "notes_on_the_results": {"notes": ["Its lines under 50 cm⁻¹ aren't counted among the strongest, in the shares or in the efficiencies. They lie close to the laser's own line, and their areas go nearly as the inverse square of an unsure frequency. As calculated, and in percent of the strongest line above 50 cm⁻¹, the area is 16 at 46 cm⁻¹.", "With a least direct gap of only 2.03 eV in r²SCAN, the Raman strengths are rough, and in our test a gap of 1.2 eV gave ZnO the wrong strongest line. They grow fast as a gap narrows, so any error in the gap shows in them, and a laser of 2.33 eV that is near the real gap, or above it, gives other strengths, by resonance.", "Polar modes are given at their transverse frequencies, with only the Raman area that is scattered within about 15 cm⁻¹ of those. Their longitudinal and oblique waves scatter at other frequencies, up to 385 cm⁻¹, and are left out of the lines, the total and the shares."]}, "run_times": {"this_property": ["r²SCAN DFPT Γ-point phonons, permittivity and Born charges with their ground state (8 atoms, 75 k-points, further k-points of its own for the field's response): 22 s on 16 vCPUs (AMD EPYC).", "r²SCAN DFPT Raman tensors and χ⁽²⁾ with their ground state (8 atoms, 4×4×4 k-mesh, 7×7×7 k-mesh for the density and further k-points of its own for the field's response): 61 s on 16 vCPUs (AMD EPYC).", "Together these used 22 vCPU-minutes."]}}